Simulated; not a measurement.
{"title": "CHF₃ breaking its C–F bond, on bare Re(0001)", "sort": "an etchant's dissociation", "process": "chemical etching, by neutral molecules or atoms in a vacuum, with no ions, light or solvent", "equation": "the surface + CHF₃(g) → CHF₂ (on 3 Re) + F (on 1 Re)", "notation": "A star marks an atom that is bound to the rest of the solid, a dot a dangling bond, and (g) one molecule or atom in the gas.", "surface": "bare Re(0001).", "molecules": ["CHF₃, trifluoromethane"], "series": [{"series": "A molecule breaks one of its bonds on a bare surface (the surface: bare Re(0001))", "what_changes": "the etchant", "here": "CHF₃"}, {"series": "A molecule breaks one of its bonds on a bare surface (the etchant: CHF₃)", "what_changes": "the surface and its site", "here": "bare Re(0001)"}], "method": {"slab": "The slab was cut from the bulk crystal, with 4 atomic layers. The lowest 2 are held at the bulk's places. For this record DFT relaxed all but the 32 held atoms of the slab's 64 (Re₆₄), in a periodic cell of 11.01 by 11.01 Å at 120° (1.05 nm²) that is 25 Å high.", "dft": "Plane-wave PAW DFT, with a cutoff of 570 eV (around which the plane waves fade out), a 3×3 mesh of k-points centred on Γ, Gaussian smearing of 0.2 eV and a dipole correction. Each gas is one molecule in a box, at the same cutoff. Structures were converged on r²SCAN+rVV10's own forces, to 0.03 eV/Å unless a doubt says otherwise, by our optimiser, in which a learned potential only chooses the next point. Each energy is then a single point with a search for lower electronic states, magnetic ones included. The values in rev-vdW-DF2 and RPBE are such single points on r²SCAN+rVV10's structures, and not those methods' own minima or saddles. RPBE has no dispersion term, so can put a state that dispersion binds, as it does a large adsorbed molecule, far too high.", "search": "Paths were searched with the potential PET-MAD (PET-MAD-S 1.6, learned from r²SCAN without spin), with D3(BJ) added. From 2 choices of reacting atoms it relaxed 110 poses with the bonds half made, tried to climb from 21 of them to saddles, and drove the bonds from 10 other starts, and found 13 paths, repeats included. The choices were of these sorts: with only F drawn to Re; with F drawn to Re and C to Re. 3 of the lowest paths were then tried in DFT. The record gives one that runs downhill from the gas if there is one, and otherwise the lowest, preferring those without side reactions. Each saddle has a negative curvature in DFT, and was followed down on both sides. A lower path, or another reaction altogether, may exist. Any barrier between the gas and the path's start wasn't searched for in DFT. Beside those counts, a second search from 34 new starts, with another learned potential, offered DFT one further path. The lowest product was sought from poses of the whole gas, and then by 410 relaxations in another learned potential, with the fragments set down at random sites or as in like cases' products. DFT relaxed 4 of the forms that those searches gave. The times that are listed leave out those searches' runs on the potentials.", "zero_point_terms": "They are harmonic, from the vibrations of 6 atoms at and around the reacting bonds, with all the others held.", "warnings": "The optimiser's points go through the program's interface for dynamics, which can warn of a trajectory's energy whenever the search jumps to an unrelated structure. A real change of electronic state at a given structure shows against its single point, and is then listed as a doubt."}, "known_errors": ["This sort of step hasn't been checked against measurements. Where 17 saddles from the same search were set against experiments, mostly for small molecules on silicon and metals, r²SCAN+rVV10's energy from the gas was off by 0.38 eV on average (70% of their mean size), and too low in 16. In a related check of 14 measured bonds of H, O, Cl and I atoms to metals, r²SCAN+rVV10 overbound by a mean 12% (28% in the four with a halogen), where RPBE erred by 5%.", "In a random 44 steps with a whole barrier, a harder search from another seed moved that by a mean 0.04 eV (3%), and lowered no highest saddle by over 0.05 eV, but in two it found only a barrier 0.3 or 0.5 eV (5 or 48%) higher. Of eight with a partial or stray path, it lowered one by 1.05 eV (75% of those barriers' mean). Of 11 with no barrier, it gave a saddle in one. ", "Energies are electronic ones, extrapolated to no smearing, with no zero-point, thermal or entropy terms and no spin–orbit coupling. They hold for this slab and coverage, and the slab's size wasn't varied for this case."], "doubts": ["Some of these results are doubtful; see the notes after them."], "reacting_bonds": {"mechanism_searched": "One C–F bond parts. The halves were drawn towards open atoms of the surface, but are free to end anywhere, or to part further.", "site_and_mechanism": "with only F drawn to Re", "bonds_to_break": ["F67–C65"], "pairs_that_the_search_drew_together": ["Re49–F67"]}, "outcome": "One saddle was found on the path. The lowest product found with no other bond of the gas parted is CHF₂ (on 3 Re) + F (on 3 Re).", "values": [{"quantity": "barrier", "definition": "The energy of the saddle less that of the path's start.", "eV": {"r²SCAN+rVV10": 1.48, "rev-vdW-DF2": 1.4, "RPBE": 1.43}, "agreement": "The slab's 2 methods with dispersion span 0.08 eV, or 5% of r²SCAN+rVV10's value.", "zero_point_term_to_add_eV": {"r²SCAN+rVV10": -0.13}}, {"quantity": "saddle's energy from the gas", "definition": "The energy of the saddle less that of the reactants apart. It's negative where the saddle lies below the gas's level.", "eV": {"r²SCAN+rVV10": 1.21, "rev-vdW-DF2": 1.25, "RPBE": 1.63}, "agreement": "The slab's 2 methods with dispersion agree on the sign, and span 0.04 eV, or 3% of r²SCAN+rVV10's value. RPBE, without dispersion, has the same sign as r²SCAN+rVV10.", "zero_point_term_to_add_eV": {"r²SCAN+rVV10": -0.13}}, {"quantity": "reverse barrier", "definition": "The energy of the saddle less that of the path's end.", "eV": {"r²SCAN+rVV10": 1.93, "rev-vdW-DF2": 1.7, "RPBE": 1.35}, "agreement": "The slab's 2 methods with dispersion span 0.23 eV, or 12% of r²SCAN+rVV10's value.", "zero_point_term_to_add_eV": {"r²SCAN+rVV10": 0.0}}, {"quantity": "largest rise", "definition": "Each method's own largest rise from one state to a later one, between the reactants and the products, among the states that it calculated. In r²SCAN+rVV10 it's from the path's start to the saddle.", "eV": {"r²SCAN+rVV10": 1.48, "rev-vdW-DF2": 1.4, "RPBE": 1.63}, "agreement": "The slab's 2 methods with dispersion span 0.08 eV, or 5% of r²SCAN+rVV10's value.", "zero_point_term_to_add_eV": {"r²SCAN+rVV10": -0.13}}, {"quantity": "adsorption energy", "definition": "The energy of the path's start less that of the reactants apart. It's negative where the gas binds, before it reacts. Only places near the reacting sites were searched.", "eV": {"r²SCAN+rVV10": -0.27, "rev-vdW-DF2": -0.15, "RPBE": 0.2}, "agreement": "The slab's 2 methods with dispersion agree on the sign, and span 0.12 eV, or 44% of r²SCAN+rVV10's value. RPBE, without dispersion, has the opposite sign to r²SCAN+rVV10.", "zero_point_term_to_add_eV": {"r²SCAN+rVV10": 0.01}}, {"quantity": "reaction energy", "definition": "The energy of the path's end less that of the reactants apart. It's negative where the step releases energy. The product is the minimum in which this path ends, and may not be the lowest.", "eV": {"r²SCAN+rVV10": -0.72, "rev-vdW-DF2": -0.46, "RPBE": 0.27}, "agreement": "The slab's 2 methods with dispersion agree on the sign, and span 0.26 eV, or 36% of r²SCAN+rVV10's value. RPBE, without dispersion, has the opposite sign to r²SCAN+rVV10.", "zero_point_term_to_add_eV": {"r²SCAN+rVV10": -0.13}}, {"quantity": "reaction energy to the lowest product found", "definition": "The energy of the same bond's splitting, to the lowest product of a separate search over sites and conformers, which a learned potential proposed and DFT relaxed. No path to that product was calculated. This case's series take this value. In it C65 is bonded to H66, F68, F69 and Re54; F67 is bonded to Re53, Re49 and Re54. r²SCAN+rVV10 chose that product, and in RPBE the record's other one is lower.", "eV": {"r²SCAN+rVV10": -1.01, "rev-vdW-DF2": -0.62, "RPBE": 0.34}, "agreement": "The slab's 2 methods with dispersion agree on the sign, and span 0.39 eV, or 39% of r²SCAN+rVV10's value. RPBE, without dispersion, has the opposite sign to r²SCAN+rVV10."}], "rate_constants": {"about": "log₁₀ of rates in s⁻¹ over one saddle at one site, by harmonic transition-state theory. Each takes its method's energies, and r²SCAN+rVV10's quantum vibrations of the atoms that the zero-point terms cover, with those under 50 cm⁻¹ raised to that. The spread is that of the methods with dispersion. It isn't the whole error, since tunnelling, other paths, anharmonic motion and the other atoms' entropy are left out. None is given where a barrier is too low for the theory, or from a molecule that the method binds by under 3kT. They haven't been checked against measurements, and aren't rates of growth or etching.", "tables": [{"of": "From the gas over the saddle. It's for a free site and an ideal gas at 1 Torr, and holds while adsorbed molecules mostly desorb again. None is given where they would mostly fill the site.", "rates": [{"celsius": 25, "log10_per_second": {"r²SCAN+rVV10": -15.9, "rev-vdW-DF2": -16.5, "RPBE": -22.9}, "spread_in_decades": 0.6}, {"celsius": 250, "log10_per_second": {"r²SCAN+rVV10": -7.2, "rev-vdW-DF2": -7.6, "RPBE": -11.3}, "spread_in_decades": 0.4}, {"celsius": 600, "log10_per_second": {"r²SCAN+rVV10": -2.3, "rev-vdW-DF2": -2.6, "RPBE": -4.7}, "spread_in_decades": 0.3}]}, {"of": "From the path's start over the saddle. The molecule can desorb instead, so this doesn't rank gases by how readily they react.", "rates": [{"celsius": 25, "log10_per_second": {"r²SCAN+rVV10": -9.6, "rev-vdW-DF2": -8.3, "RPBE": null}, "spread_in_decades": 1.3}, {"celsius": 250, "log10_per_second": {"r²SCAN+rVV10": 0.5, "rev-vdW-DF2": 1.3, "RPBE": null}, "spread_in_decades": 0.8}, {"celsius": 600, "log10_per_second": {"r²SCAN+rVV10": 6.0, "rev-vdW-DF2": null, "RPBE": null}}]}, {"of": "Backwards from the path's end over the saddle.", "rates": [{"celsius": 25, "log10_per_second": {"r²SCAN+rVV10": -18.6, "rev-vdW-DF2": -14.8, "RPBE": -8.9}, "spread_in_decades": 3.8}, {"celsius": 250, "log10_per_second": {"r²SCAN+rVV10": -4.3, "rev-vdW-DF2": -2.1, "RPBE": 1.3}, "spread_in_decades": 2.2}, {"celsius": 600, "log10_per_second": {"r²SCAN+rVV10": 3.4, "rev-vdW-DF2": 4.7, "RPBE": 6.7}, "spread_in_decades": 1.3}]}]}, "states": {"about": "All of these are r²SCAN+rVV10's, unless a key names another method. An atom's number is its place in the cell, and a bonded neighbour is any atom within about 1.3 times the sum of the covalent radii, which at a saddle can be a mere contact. Energies count from the surface before the step, with any arriving gas far away. An imaginary wavenumber is from DFT's curvature along a direction that the optimiser's model gave, so its size is a lower limit. Stiff vibrations are the harmonic ones above 1300 cm⁻¹, of the atoms around the reacting bonds alone. Atoms' moments are Hirshfeld's. Where a molecule has no bound empty level, its LUMO is a state of its box. A d band's centre is taken from 10 eV below the Fermi level to 5 eV above. The dipole is the whole cell's, and is positive where its positive end is on top.", "in_order": [{"state": "the surface before the step", "is": "a minimum", "bonded_neighbours_Å": {"Re49": "9 Re at 2.62 to 2.75"}, "bader_charges_e": {"Re49": -0.08}, "work_function_eV": 5.12, "d_band_centres_from_the_fermi_level_eV": {"Re49": -0.62}, "dipole_e_Å": 0.11}, {"state": "the arriving gas", "is": "a molecule of CHF₃", "lengths_Å": {"F67–C65": 1.34}, "stiff_vibrations_per_cm": [1378, 1383, 3103], "bonded_neighbours_Å": {"C65": "H66 1.09, F68 1.34, F67 1.34, F69 1.34", "F67": "C65 1.34"}, "bader_charges_e": {"C65": 1.93, "F67": -0.67}, "homo_lumo_gap_eV": {"r²SCAN+rVV10": 9.86}}, {"state": "the path's start", "is": "a minimum", "energy_eV": -0.27, "lengths_Å": {"F67–C65": 1.36, "Re49–F67": 2.79}, "stiff_vibrations_per_cm": [1360, 1382, 3064], "bonded_neighbours_Å": {"Re49": "9 Re at 2.63 to 2.76", "C65": "H66 1.09, F68 1.33, F69 1.33, F67 1.36", "F67": "C65 1.36"}, "bader_charges_e": {"Re49": -0.01, "C65": 1.9, "F67": -0.7, "sum over the atoms from the gas": -0.05}, "work_function_eV": 5.16, "dipole_e_Å": 0.09}, {"state": "the saddle", "is": "a saddle", "energy_eV": 1.21, "lengths_Å": {"F67–C65": 2.23, "Re49–F67": 1.97}, "imaginary_wavenumber_per_cm": 225, "stiff_vibrations_per_cm": [1385, 3130], "bonded_neighbours_Å": {"Re49": "F67 1.97, 9 Re at 2.76 to 2.78", "C65": "H66 1.09, F68 1.30, F69 1.30", "F67": "Re49 1.97"}, "bader_charges_e": {"Re49": 0.31, "C65": 1.45, "F67": -0.66, "sum over the atoms from the gas": -0.39}, "moments_muB": {"cell": 0.54, "Re49": 0.0, "C65": 0.41, "F67": 0.0}, "work_function_eV": 4.81, "dipole_e_Å": 0.29}, {"state": "the path's end", "is": "a minimum", "energy_eV": -0.72, "lengths_Å": {"F67–C65": 4.3, "Re49–F67": 1.9}, "stiff_vibrations_per_cm": [1620, 2079], "bonded_neighbours_Å": {"Re49": "F67 1.90, 9 Re at 2.69 to 2.86", "C65": "H66 1.18, F68 1.36, F69 1.46, Re61 2.17, Re57 2.37", "F67": "Re49 1.90"}, "bader_charges_e": {"Re49": 0.35, "C65": 0.73, "F67": -0.64, "sum over the atoms from the gas": -1.23}, "work_function_eV": 5.37, "dipole_e_Å": -0.04, "other_bonds_since_the_reactants": "Re57–C65, Re57–H66, Re61–C65 and Re62–F69 formed"}]}, "structures": {"about": "Positions in Å of the reacting groups and the atoms that hold them, with the vacuum along +z. The minima and saddles are r²SCAN+rVV10's. The slab is periodic in its plane, so two bonded atoms may be printed a cell apart.", "the path's start": "Re49 1.38 0.79 12.62; Re57 -4.13 0.79 12.61; Re61 -1.38 0.80 12.60; Re62 -2.75 3.18 12.61; C65 0.35 0.63 16.15; H66 -0.41 0.12 15.55; F67 1.48 0.79 15.41; F68 0.68 -0.09 17.23; F69 -0.06 1.83 16.54", "the saddle": "Re49 1.37 0.79 12.81; Re57 -4.12 0.79 12.61; Re61 -1.38 0.80 12.59; Re62 -2.75 3.17 12.61; C65 -0.21 0.44 16.21; H66 -0.93 -0.08 15.59; F67 1.45 0.82 14.78; F68 0.46 -0.24 17.10; F69 -0.45 1.66 16.56", "the path's end": "Re49 1.34 0.79 12.92; Re57 -4.12 0.78 12.63; Re61 -1.34 0.76 12.70; Re62 -2.73 3.21 12.60; C65 -2.61 1.09 14.43; H66 -3.78 0.92 14.51; F67 1.66 0.71 14.79; F68 -2.18 0.39 15.51; F69 -2.57 2.48 14.89"}, "notes_on_the_results": {"doubts": ["Another proposed path, which might be lower, came to nothing in DFT. It reacted in another way first."]}, "run_times": ["search for the step's paths with the learned potential PET-MAD and D3(BJ) (69 atoms): 2,291 s on 16 vCPUs (AMD EPYC).", "starts for a second search with the learned potential PET-MAD and D3(BJ) (69 atoms): 327 s on 8 vCPUs (AMD EPYC).", "searches for saddles and their ends with a learned potential, and not DFT (69 atoms): 108 s on one shared H100.", "single points on a second search's paths with the learned potential PET-MAD and D3(BJ) (69 atoms): 31 s on 4 vCPUs (AMD EPYC).", "r²SCAN+rVV10 relaxation, with the learned potential PET-MAD choosing the steps, 8 runs (64 to 69 atoms): 284 to 519 s each on 16 vCPUs (AMD EPYC, AMD EPYC 9755, Intel Xeon, Intel Xeon 6975P-C).", "r²SCAN+rVV10 single point, with a search for lower electronic states, 11 runs (64 to 69 atoms): 564 to 1,591 s each on 16 vCPUs (AMD EPYC, AMD EPYC 9755, Intel Xeon, Intel Xeon 6975P-C).", "r²SCAN+rVV10 relaxation of a molecule in the DFT code, with the learned potential PET-MAD choosing the steps (5 atoms): 20 s on 8 vCPUs (AMD EPYC).", "r²SCAN+rVV10 single point of a molecule in the DFT code, with a search for lower electronic states (5 atoms): 22 s on 8 vCPUs (AMD EPYC).", "r²SCAN+rVV10 search for saddles and their ends in the DFT code, with the learned potential PET-MAD choosing the steps (69 atoms): 7,941 s on 16 vCPUs (AMD EPYC).", "r²SCAN+rVV10 search for saddles and their ends in the DFT code, with the learned potential PET-MAD choosing the steps (69 atoms): 35,380 s on 32 vCPUs (AMD EPYC).", "r²SCAN+rVV10 single point, with a search for lower electronic states, 3 runs (69 atoms): 269 to 892 s each on 32 vCPUs (AMD EPYC, Intel Xeon).", "rev-vdW-DF2 single point, with a search for lower electronic states, 2 runs (64 to 69 atoms): 436 to 638 s each on 16 vCPUs (AMD EPYC, AMD EPYC 9755).", "RPBE single point, with a search for lower electronic states, 2 runs (64 to 69 atoms): 336 to 429 s each on 16 vCPUs (AMD EPYC, Intel Xeon 6975P-C).", "rev-vdW-DF2 single point of a molecule in the DFT code, with a search for lower electronic states (5 atoms): 11 s on 8 vCPUs (AMD EPYC).", "RPBE single point of a molecule in the DFT code, with a search for lower electronic states (5 atoms): 7 s on 8 vCPUs (AMD EPYC).", "rev-vdW-DF2 single points on 3 structures in the DFT code, with a search for lower electronic states (69 atoms): 1,294 s on 32 vCPUs (Intel Xeon).", "RPBE single points on 3 structures in the DFT code, with a search for lower electronic states (69 atoms): 707 s on 32 vCPUs (AMD EPYC).", "r²SCAN+rVV10 force constants by finite differences in the DFT code, 3 runs (64 to 69 atoms): 219 to 3,825 s each on 16 vCPUs (AMD EPYC, Intel Xeon).", "r²SCAN+rVV10 force constants by finite differences in the DFT code (5 atoms): 59 s on 8 vCPUs (AMD EPYC).", "r²SCAN+rVV10 force constants by finite differences in the DFT code (69 atoms): 2,024 s on 32 vCPUs (AMD EPYC)."]}